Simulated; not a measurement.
{"formula": "Pr3Pt4", "space_group": "R-3", "property": "optical response and colour of a metal", "method": {"name": "r²SCAN", "program": "our DFT code", "known_error": "In our tests on 21 metals, its reflectance near 633 nm missed the measured one by 4 percentage points in the median, but by 19 to 28 in copper, TiN and AuAl₂, and in an earlier test by 38 in VN."}, "notes": ["The spectrum is that of independent particles, without local fields or spin–orbit coupling. The free electrons' damping isn't calculated, but taken as 0.1 eV. The transitions between bands are smeared by 0.1 eV, and their lifetimes, which would smooth peaks and dips, are left out.", "A reflectance is a flat surface's at normal incidence, and the colour is that of its mirror reflection in daylight. They and ε are means over polarisations. The film is free-standing and has that mean ε, and the sunlight is AM1.5G. The sphere is far smaller than the wavelength, and a value for a range is a mean over photon energy.", "The 4f electrons of Pr are held in the core, so every transition from or to them is missing.", "The lowest plasmon is taken as the first energy at which ε₁ rises through zero with an ε₂ under 2, or under 5 if that zero is sharp. The strongest peak of energy loss can lie far higher. Over 8 eV ε₁ often grazes zero, so the plasmon can be many eV wide, and another zero could have counted. Its energy hasn't been tested against measurement.", "The remaining notes are on the crystal's structure and ground state.", "Pr is calculated as trivalent, with its 4f electrons held in the core, so their moment and levels are left out. Its PAW file is pslibrary's, regenerated with an added f projector that was set by agreement with VASP.", "The ground state's values with spin–orbit coupling are our DFT code's without it, plus the changes that VASP finds in r²SCAN, since our DFT code can't add it with our PAW files that hold 4f electrons in the core."], "structure": {"cell": {"a": 13.781, "c": 5.826}, "sites": [["Pr", "18f", 0.0435, 0.2089, 0.24], ["Pt", "3a", 0, 0, 0], ["Pt", "3b", 0, 0, 0.5], ["Pt", "18f", 0.0542, 0.4451, 0.3882]], "relaxed_in": "r²SCAN", "starting_structure": "a calculated one from the Materials Project"}, "values": {"unscreened_plasma_energy_of_free_electrons_eV": 2.6, "least_unscreened_plasma_energy_over_polarisations_eV": 2.24, "polarisation_of_plasmon_and_onset": "along c", "lowest_plasmon_eV": 11.76, "interband_onset_eV": null, "reflectance_percent": {"450 nm": 49, "550 nm": 51, "633 nm": 55, "650 nm": 55}, "permittivity_at_633_nm": {"ε1": 1.5, "ε2": 23}, "interband_ε2": {"0.5 eV": 63, "0.75 eV": 36, "1 eV": 32, "1.25 eV": 29, "1.5 eV": 23, "2 eV": 22, "3 eV": 16, "5 eV": 8.1}, "colour_CIELAB": {"L*": 77, "a*": 2, "b*": 2, "C*": 3}, "sunlight_absorbed_by_an_opaque_piece_percent": 45, "daylight_through_a_10_nm_film_percent": 24, "width_of_hyperbolic_range_eV": 0.0, "absorption_of_a_small_sphere_in_water_um2_per_um3": {"400 to 700 nm": 14, "700 to 1350 nm": 4.9}, "mean_interband_ε2_from_800_to_2500_nm": 34}, "ground_state": {"method": "r²SCAN", "program": "our DFT code", "energy_above_hull_meV_per_atom": 17, "magnetic_order_without_4f_moments": "none"}, "notes_on_the_results": {"notes": ["The free electrons' plasma energy is 2.60 eV (2.2 across c and 3.2 along c). The plasmon is given for light polarised along c, where the crystal conducts best. That polarisation's ε₁ first rises through zero at 1.19 eV, but with an ε₂ of 28 that is too damped to count as a plasmon. The lowest zero that is sharp, or has little loss, is the plasmon at 11.76 eV.", "For light polarised along c, the ε₂ of the transitions between bands is already over 1 at 0.3 eV, the lowest energy that is looked at, so no onset is given. A clear window, in which it stays under 1 just above the plasmon, is looked for only where the plasmon lies under 5 eV.", "At 633 nm, depending on the polarisation, it reflects 54% across c and 57% along c, a contrast of 3 points.", "The absorption of a small sphere of it in water has no strong, clear peak between 0.5 and 5 eV, but rises to 64 μm² per μm³ by 5 eV. The sphere's plasmon needs ε₁ near −3.5 and a small ε₂.", "From 2.67 eV to 3.32 eV, ε₁ is negative for one polarisation and positive for another, and that is the widest of several such stretches. But to count as hyperbolic it has to be larger in size than ε₂ in both, and no such range is 0.05 eV wide. Within that stretch it comes nearest at 2.88 eV, where ε is 2.6 + 15i across c and −2.0 + 16i along c."]}, "run_times": {"this_property": ["Our DFT code, r²SCAN single point with independent-particle optics (14 atoms, 200 k-points, 160 empty bands, k·p interpolation between the k-points): 2.1 h on 16 vCPUs (AMD EPYC)."]}}